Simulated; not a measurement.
{"formula": "Sr4Fe3RuO12", "space_group": "P4/mmm", "property": "magnetocrystalline anisotropy and orbital moments", "method": {"name": "r²SCAN with spin–orbit coupling, by second variation with a local stand-in for r²SCAN's exchange–correlation kernel in the spins' response", "program": "dft", "known_error": "On 20 ferromagnetic metals in our tests, given their measured structures and orders, it had the measured easy direction for 15 and the anisotropy constant within a factor of two for 10, but another order can reverse its sign."}, "notes": ["These values belong to the calculated collinear order, which may well not be the real one, and another order would have others.", "The finest k-mesh has 1,960 points, with 133 empty bands and a smearing of 0.1 eV.", "The remaining notes are on the crystal's structure and ground state.", "r²SCAN+U can choose the wrong magnetic order, or give one to a crystal that really has none."], "caution": "The crystal's structure or ground state is in some doubt; see the notes after the results.", "values": {"anisotropy_constant_MJ_per_m3": null}, "structure": {"cell": {"a": 5.499, "c": 7.768}, "sites": [["Sr", "4i", 0, 0.5, 0.2433], ["Fe", "1a", 0, 0, 0], ["Fe", "1b", 0, 0, 0.5], ["Fe", "1c", 0.5, 0.5, 0], ["Ru", "1d", 0.5, 0.5, 0.5], ["O", "2g", 0, 0, 0.2429], ["O", "2h", 0.5, 0.5, 0.2512], ["O", "4j", 0.2465, 0.2465, 0], ["O", "4k", 0.2527, 0.2527, 0.5]], "relaxed_in": "r²SCAN+U (U = 2.5 eV on Fe)", "starting_structure": "a guess, made by putting other elements into another crystal's structure, and relaxing or resizing it with learned potentials"}, "ground_state": {"method": "r²SCAN+U", "program": "dft", "energy_above_hull_meV_per_atom": 7, "magnetic_order": "ferrimagnetic"}, "notes_on_the_results": {"notes": ["None of the figures below is given as a value, since it is an oxide or a halide that comes out as a metal, which is often false and then spoils the anisotropy.", "Spin–orbit coupling is added to the collinear state by second variation. In r²SCAN the spin moments within atomic spheres are Fe1 2.92, Fe2 3.73, Fe3 3.59, Ru −1.33, O1 0.14, O3 0.13 μB. This calculation leaves out the U, so its moments and gap differ from the ground state's. The net spin moment gives μ₀M = 0.50 T. The magnetic atoms are taken to be those of Fe1, Fe2, Fe3 and Ru.", "The spins come out lying in the plane at right angles to c. Along c they cost 0.0127 meV per magnetic atom more, so K = −0.0346 MJ/m³, to within about 0.0065 from the k-points and their smearing.", "Orbital moments within atomic spheres, in second variation, with the spins along c and then along a, and positive where parallel to the atom's spin: Fe1 0.008 and 0.007; Fe2 0.021 and 0.015; Fe3 0.009 and 0.017; Ru −0.027 and −0.023; O1 −0.001 and 0.003; O3 0.003 and 0.001; O4 0.005 and 0.001 μB.", "In the calculated order, spins are opposed in all of the Fe3–Ru pairs at 3.88 Å and in none of the Fe1–Fe3 pairs at 3.89 Å. An element's sites are numbered as they come in the structure. The real crystal's pattern can be another.", "The remaining notes are on the crystal's structure and ground state.", "The Fe ions lie on a symmetry axis and, by a rough count from the net moment, may have their d level partly filled, and no run started from a Jahn–Teller distortion that alternates from ion to ion. So r²SCAN+U could have missed a gap that needs such a distortion, or an order of the orbitals or charges.", "The crystal comes out as a metal with its U, which suits insulators: a U favours moments, and an order of charges or orbitals that would open a gap can be missed.", "The ground state leaves out spin–orbit coupling, which is strong on Ru, and can change or remove the moments, and with them the order and any gap."]}, "run_times": {"this_property": ["r²SCAN single point with force-theorem magnetic anisotropy, 2 runs (20 atoms, 245 k-points, spin-polarised): 46 s and 3.0 min (1,960-point k-mesh for the non-self-consistent bands) on 16 vCPUs (AMD EPYC).", "pymatgen, Ewald sums of magnetic dipoles: 1 s on 4 vCPUs (AMD EPYC).", "Together these used 61 vCPU-minutes."]}}